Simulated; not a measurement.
{"film": "amorphous In–Ga–Zn oxide (In:Ga:Zn = 2:3:1)", "defect": "an oxygen vacancy", "method": "Plane-wave PAW DFT in VASP 6.6.1, with the potentials In_d, Ga_d_GW, Zn, O and H, at 450 eV, in a periodic amorphous cell of about 72 metal atoms, made self-consistent at the one k-point (¼, ¼, ¼). Each run begins with a rough one in PBEsol, which in a charged cell gives a BRMIX warning, as it starts from neutral atoms. Every run is a single point at a structure that r²SCAN relaxed in our DFT code, in a cell that a learned potential had quenched. A defect's structure is a minimum from a search about one site. It needn't be the lowest there, nor its charge the stable one. The cell has one defect for about 100 O, and a uniform background cancels any charge. Its O are matched to the perfect film's by the least movement, which also names any vacant site, and a distance from the defect is from the nearest of that site and its H. The O K edge is the absorption of X-rays by one O's 1s electron, in the dipole approximation, as the mean of three polarisations. The cell is made self-consistent, without spin, with a whole 1s electron or half of one taken from that O and from the cell, in the meta-GGA r²SCAN or LAK. With that density held, the empty levels are found at four special k-points. A line's energy is its level, plus the cost in total energy of the whole hole in the same functional, plus one constant for each method, which puts crystalline ZnO's highest peak at 537.6 eV, the median of seven published spectra, which span 1.1 eV. Lines are Gaussians, 1 eV wide at half height, and there are no vibrations or excitations of a second electron. Everything is for 528 to 548 eV. The edge is where the cross-section first reaches 0.25 Mb, the mean energy is weighted by it, and a peak is a maximum that stands out by 3% of the highest. An initial-state shift is the depth of r²SCAN's 1s level with no hole, less the mean in the perfect cell. For that, the levels of the half of the atoms that lie furthest from the defect are aligned with the perfect cell's. The O is the hydroxyl's, or at a vacancy the one within 4 Å whose level the vacancy changes most, up or down. It's compared with the O at the same site of the perfect film. A film's spectrum would be the mean over all its O. In, Ga and Zn count as bonded to O within 2.65, 2.35 and 2.5 Å, and to H within 2.45, 2.2 and 2.25, and H to O within 1.3.", "film's_making": "The film is modelled by 8 cubic, periodic and stoichiometric cells of 174 atoms, with no surface and no hydrogen of their own. A learned potential cooled each from a melt, at 10 K/ps from 1,900 to 700 K, at no pressure. r²SCAN relaxed the cells to zero pressure, though a cube keeps a shear stress of about 1 GPa, and aged them: it put a vacancy (neutral, and +2) or a proton at each O, or a hydride beside each metal atom, relaxed, undid that and relaxed again, and kept any form that was over 0.04 eV lower with no O–O or metal–metal bond. A wider search can still find lower ones. A sputtered or ALD film isn't made so, and its structure may differ.", "known_errors": "At three sites in r²SCAN with a whole hole, a 3×3×3 mesh in place of the four k-points changed the cross-section by 1% on average, and moved the edge and peaks by at most 0.1 eV, though a faint peak can come or go. No larger cell was tried, and no second code has repeated a spectrum.", "lab_check": "Six measured peaks of crystalline β-Ga₂O₃, In₂O₃ and Mg(OH)₂ were compared with our nearest ones. On the scale that we had fixed beforehand, from the highest peaks of ZnO and MgO, r²SCAN's with a whole hole were 1.0 eV off on average, or 30% of the peaks' spacing, which misses our bar of 15%. That matched different peaks of MgO, so after seeing the spectra we set the scale here on ZnO alone. On it the miss is 0.5 eV (15%) with a whole hole in either functional, which is no fresh test. Half a hole does as well on the oxides, but gives no separate first peak in the hydroxide. The heights weren't checked, and we found no measured spectrum of a film like these or of a defect.", "series": "O K edges: oxygen vacancies in amorphous In–Ga–Zn oxide (In:Ga:Zn = 2:3:1)", "cell": {"name": "cell 7, site 160", "atoms_with_no_defect": "In24 Ga36 Zn12 O102", "side_Å": 12.98, "film's_density_g/cm³": 5.81}, "charge": "0", "metals_about_the_vacant_site_in_the_perfect_film": "In2GaZn", "atoms_within_4_Å_of_the_defect_or_described_below,_by_their_numbers_in_this_cell,_xyz_in_Å": "the vacant site: 0.00 0.00 0.00; Zn 60: -0.51 0.98 -1.20; Ga 39: 1.56 0.54 0.04; O 139: 1.71 -0.70 1.45; In 18: -0.03 -0.11 2.36; In 7: -1.43 -1.82 -1.25; O 128: -0.19 -0.60 -2.59; O 134: -2.39 0.28 -1.26; O 141: -1.93 0.52 1.88; O 82: -0.35 -2.82 0.40; O 94: 2.78 0.06 -1.29; O 157: 2.02 2.14 0.92; O 156: 0.04 2.90 -1.05; In 5: -3.49 0.01 0.53; In 16: 1.70 -2.78 1.38; Ga 42: 0.80 3.48 0.55; O 137: -3.01 -2.03 0.27; In 1: 1.89 -0.65 -3.05; O 158: -0.13 -2.17 3.04; O 122: -0.53 3.42 1.83; Zn 66: -2.39 2.84 1.45", "about_this_form": ["In r²SCAN this form's highest filled level lies 0.3 to 0.7 eV under the conduction edge. "], "O": "atom 134", "is": "the most changed O within 4 Å", "neighbours_(and_how_many_O_each_metal_has)": "Zn at 2.01 Å (3 O), In at 2.12 Å (5 O), In at 2.15 Å (6 O), In at 2.30 Å (6 O)", "from_the_defect_Å": 2.71, "in_the_perfect_film": "Zn at 2.03 Å (5 O), In at 2.11 Å (6 O), In at 2.12 Å (5 O), In at 2.34 Å (6 O)", "moved_from_there_Å": 0.11, "initial-state_shift_in_r²SCAN_eV": 0.41, "of_which_the_change_from_the_perfect_film_eV": 0.33, "absorption_in_the_perfect_film": {"cross-section_in_Mb_at_every_0.5_eV_from_528_eV": {"r²SCAN, whole hole": "0.00 0.00 0.00 0.00 0.00 0.01 0.06 0.20 0.47 0.82 1.06 1.02 0.78 0.62 0.55 0.52 0.52 0.61 0.69 0.77 0.87 0.89 0.79 0.68 0.67 0.65 0.57 0.51 0.45 0.34 0.28 0.27 0.30 0.31 0.32 0.32 0.29 0.30 0.28 0.27 0.28", "r²SCAN, half a hole": "0.00 0.00 0.00 0.00 0.01 0.04 0.12 0.25 0.47 0.79 1.10 1.11 0.89 0.70 0.61 0.55 0.58 0.67 0.76 0.89 1.04 1.05 0.89 0.84 0.91 0.88 0.80 0.71 0.55 0.40 0.36 0.36 0.38 0.39 0.38 0.35 0.35 0.33 0.32 0.31 0.31", "LAK, whole hole": "0.00 0.00 0.00 0.00 0.00 0.02 0.07 0.22 0.49 0.82 1.05 0.99 0.76 0.61 0.54 0.51 0.51 0.58 0.67 0.75 0.84 0.85 0.74 0.65 0.64 0.62 0.54 0.50 0.44 0.34 0.27 0.27 0.29 0.30 0.32 0.31 0.29 0.30 0.28 0.27 0.28"}, "peaks_in_eV_(and_Mb)": {"r²SCAN, whole hole": "533.2 (1.08), 538.3 (0.90), 545.1 (0.33)", "r²SCAN, half a hole": "533.2 (1.16), 538.2 (1.07), 540.1 (0.92), 544.6 (0.39)", "LAK, whole hole": "533.1 (1.06), 538.3 (0.86), 545.1 (0.32)"}, "edge_eV": {"r²SCAN, whole hole": 531.61, "r²SCAN, half a hole": 531.5, "LAK, whole hole": 531.57}, "mean_energy_eV": {"r²SCAN, whole hole": 538.25, "r²SCAN, half a hole": 538.45, "LAK, whole hole": 538.22}}, "absorption_with_the_defect": {"cross-section_in_Mb_at_every_0.5_eV_from_528_eV": {"r²SCAN, whole hole": "0.00 0.00 0.00 0.00 0.00 0.01 0.06 0.20 0.44 0.70 0.97 1.14 1.07 0.90 0.65 0.49 0.48 0.54 0.58 0.63 0.74 0.77 0.77 0.73 0.63 0.54 0.45 0.40 0.38 0.39 0.37 0.35 0.35 0.35 0.37 0.36 0.30 0.28 0.29 0.29 0.29", "r²SCAN, half a hole": "0.00 0.00 0.00 0.00 0.01 0.05 0.14 0.28 0.44 0.69 1.04 1.22 1.14 0.99 0.77 0.62 0.63 0.65 0.66 0.76 0.88 0.93 0.90 0.85 0.83 0.72 0.60 0.54 0.50 0.47 0.44 0.42 0.42 0.46 0.45 0.37 0.34 0.33 0.33 0.33 0.33", "LAK, whole hole": "0.00 0.00 0.00 0.00 0.00 0.01 0.07 0.22 0.46 0.71 0.98 1.12 1.04 0.87 0.62 0.48 0.47 0.51 0.55 0.61 0.71 0.74 0.74 0.70 0.60 0.53 0.44 0.39 0.38 0.38 0.36 0.34 0.34 0.34 0.36 0.35 0.30 0.28 0.29 0.29 0.29"}, "peaks_in_eV_(and_Mb)": {"r²SCAN, whole hole": "533.5 (1.14), 539.0 (0.77)", "r²SCAN, half a hole": "533.5 (1.22), 538.6 (0.93), 544.7 (0.47)", "LAK, whole hole": "533.5 (1.12), 539.0 (0.74)"}, "edge_eV": {"r²SCAN, whole hole": 531.62, "r²SCAN, half a hole": 531.39, "LAK, whole hole": 531.57}, "mean_energy_eV": {"r²SCAN, whole hole": 538.26, "r²SCAN, half a hole": 538.36, "LAK, whole hole": 538.23}}, "change_from_the_perfect_film_eV": {"edge": {"r²SCAN, whole hole": 0.0, "r²SCAN, half a hole": -0.11, "LAK, whole hole": 0.0}, "mean energy": {"r²SCAN, whole hole": 0.0, "r²SCAN, half a hole": -0.08, "LAK, whole hole": 0.0}}, "run_times": ["r²SCAN ground state, with core levels and field gradients, in VASP, 2 runs (173 to 174 atoms): 573 to 748 s each on 16 vCPUs (AMD EPYC, Intel Xeon).", "r²SCAN single point with a core hole, and its absorption at that density, in VASP, 2 runs (173 to 174 atoms): 2,397 to 2,726 s each on 16 vCPUs (AMD EPYC, Intel Xeon).", "r²SCAN single point with half a core hole, and its absorption at that density, in VASP, 2 runs (173 to 174 atoms): 2,435 to 3,041 s each on 16 vCPUs (AMD EPYC, Intel Xeon).", "LAK single point with a core hole, and its absorption at that density, in VASP, 2 runs (173 to 174 atoms): 1,965 to 3,063 s each on 16 vCPUs (AMD EPYC).", "LAK ground state, with core levels and field gradients, in VASP, 2 runs (173 to 174 atoms): 644 to 1,134 s each on 16 vCPUs (Intel Xeon)."]}